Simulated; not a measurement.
{"material": "amorphous Hf₃₁Si₂₅Al₂₂Y₂₂ oxide", "nominal_atomic_percent": {"Al": 7.91, "Hf": 11.15, "O": 64.03, "Si": 8.99, "Y": 7.91}, "how_its_cells_were_made": "The learned potential PET-MAD-S 1.6 cooled 6 melts of about 100 atoms (starting temperature 4300 to 4500 K) at 94 to 99 K/ps, with its pressure corrected to DFT's, to 45% of their starting temperature, and then to 300 K in a few ps. VASP, in r²SCAN+rVV10 without spin, then relaxed each glass's atoms and volume at 0 K. Springs kept the hot anions from pairing. So fast a quench leaves more disorder than a real glass has, and the composition may really crystallise or unmix.", "cell": "Number 6 of 6. One cell's values scatter about the glass's.", "atoms_in_the_cell": {"Al": 8, "Hf": 11, "O": 64, "Si": 9, "Y": 8}, "structure": {"method": "A learned potential's quench, last relaxed in r²SCAN+rVV10 by our DFT code.", "cubic_cell_side_angstrom": 10.681, "positions_angstrom": {"Al": [[9.78, 9.63, 8.88], [7.15, 5.06, 3.51], [3.61, 7.01, 1.76], [5.53, 3.1, 4.33], [3.31, 5.13, 4.42], [8.11, 3.25, 6.28], [1.2, 10.19, 5.06], [5.87, 1.63, 7.17]], "Hf": [[7.94, 7.78, 9.75], [5.22, 4.79, 7.35], [1.94, 5.33, 7.61], [6.27, 0.06, 10.05], [7.78, 4.13, 9.17], [0.98, 0.87, 0.48], [2.73, 8.03, 6.5], [0.78, 8.23, 0.69], [3.93, 2.44, 9.56], [6.56, 2.29, 1.66], [8.45, 10.54, 1.42]], "O": [[5.65, 1.48, 3.49], [0.76, 4.22, 3.95], [4.84, 5.41, 5.28], [8.68, 8.52, 7.91], [6.38, 10.28, 1.42], [5.91, 2.85, 8.55], [8.0, 6.85, 0.82], [5.88, 4.02, 2.76], [9.29, 7.73, 4.78], [1.41, 3.58, 6.48], [0.93, 1.26, 5.4], [1.24, 8.42, 5.21], [10.36, 5.55, 6.02], [5.06, 6.41, 0.93], [0.65, 4.53, 8.91], [10.66, 2.45, 10.21], [6.08, 8.64, 9.79], [6.33, 6.86, 6.73], [10.14, 8.12, 9.93], [4.11, 4.07, 0.28], [1.18, 4.57, 0.84], [8.37, 1.54, 2.55], [9.48, 0.19, 7.45], [9.39, 4.68, 0.13], [6.82, 0.18, 8.0], [2.26, 5.99, 5.52], [8.36, 6.02, 8.85], [3.04, 5.77, 2.84], [6.65, 6.68, 4.06], [10.14, 10.25, 4.33], [8.93, 2.98, 8.05], [7.97, 9.38, 3.12], [7.77, 9.78, 5.59], [3.49, 4.0, 8.19], [7.25, 3.79, 4.75], [2.57, 10.48, 3.78], [4.09, 8.67, 2.42], [0.47, 10.66, 9.35], [7.47, 1.57, 6.21], [10.45, 6.76, 1.72], [9.7, 3.07, 5.55], [1.6, 8.21, 2.66], [0.94, 1.89, 2.22], [2.38, 10.15, 6.5], [7.71, 1.43, 0.13], [4.59, 0.53, 6.55], [4.56, 8.12, 5.14], [2.63, 7.38, 0.29], [4.48, 0.46, 9.07], [2.26, 10.0, 1.05], [2.61, 1.44, 8.0], [3.57, 3.39, 4.11], [5.72, 5.49, 9.32], [5.2, 1.65, 0.39], [8.34, 9.84, 10.12], [5.13, 2.96, 6.12], [8.69, 5.09, 2.7], [3.63, 9.05, 8.13], [10.39, 10.01, 1.31], [7.28, 4.55, 7.16], [2.55, 2.02, 0.19], [6.77, 4.08, 0.4], [3.83, 6.38, 7.59], [1.47, 7.23, 7.82]], "Si": [[8.87, 9.23, 4.45], [5.42, 5.0, 0.21], [5.61, 6.9, 5.28], [7.98, 0.11, 6.87], [9.13, 5.85, 1.35], [0.21, 4.06, 10.39], [2.64, 9.46, 2.54], [0.24, 4.14, 5.47], [3.51, 10.66, 7.72]], "Y": [[0.52, 6.73, 4.02], [4.29, 7.49, 9.46], [8.56, 6.71, 6.74], [2.53, 3.48, 1.95], [0.22, 1.88, 7.94], [5.76, 9.9, 3.47], [2.95, 1.91, 5.7], [10.19, 1.85, 3.74]]}}, "density": {"method": "The volume that VASP's r²SCAN+rVV10 gave after the learned potential's quench.", "known_error": "It was 4% from the measured density (root mean square) in 45 oxide glasses and dense films.", "g_per_cm3": 5.68}, "thermal_conductivity": {"method": "Calculated by the harmonic theory of Allen and Feldman, in r²SCAN+rVV10 without spin, by our plane-wave PAW DFT code. That relaxed the cell's atoms again at its volume, to 0.003 eV/Å, and found its force constants by perturbation theory, at 500 eV and Γ. They were interpolated to 4×4×4 wavevectors, with the long-ranged forces of the Born charges. A mode's diffusivity sums its couplings to the others by the heat flux, and we gave that sum's delta function a Gaussian's standard deviation of 1.3 meV, which is four spacings of the lower half of the modes. The modes have Bose–Einstein statistics, and the structure is frozen at every temperature. Anharmonicity, the long free paths of sound waves, any electrons' heat and a film's interfaces are left out.", "known_error": "It usually reads low, and it failed its check on films. For about 55 bulk oxide glasses at room temperature, it gave a median 0.8 of the measured value, and 0.65 to 1.1 for eight in ten. About a quarter of those were measured as diffusivities, which we multiplied by our own heat capacities. For 19 oxide and nitride films the median was 0.8 too, but that range was 0.5 to 1.6, and it predicted the changes between one laboratory's films no better than assuming none. In–Zn and In–Ga–Zn oxides read 0.45 to 0.75, and no oxide of Hf or Zr could be checked. Other temperatures are nearly unchecked, and the cold values can be much lower still, as Si₃N₄'s was at 100 K.", "at_300_k_w_per_m_k": 0.772, "along_x_y_and_z_at_300_k_w_per_m_k": [0.769, 0.767, 0.781], "by_temperature_w_per_m_k": {"100 K": 0.367, "150 K": 0.514, "200 K": 0.627, "250 K": 0.71, "300 K": 0.772, "400 K": 0.852, "500 K": 0.898, "600 K": 0.927}}, "dielectric_response": {"method": "Perturbation theory in r²SCAN+rVV10 by our DFT code, on a shifted 2×2×2 mesh, with the ions' part from the harmonic modes at Γ. One soft mode can dominate that part in a cell.", "known_error": "These weren't themselves checked against measurements. In 356 oxide cells both constants were a median 2% above those of a method in VASP, whose static constant erred by about 25% against measured oxides. That one was 1.6 to 1.8 times too high for five of nine films with much La or Zr, and only 0.4 to 0.6 of the four highest measured constants, those of Nb₂O₅, SrTa₂O₆, LaLuO₃ and a bismuth borate.", "electronic_dielectric_constant": 3.45, "static_dielectric_constant": 12.9, "mean_born_charges_e": {"Al": 2.89, "Hf": 4.58, "O": -2.09, "Si": 3.32, "Y": 3.83}}, "run_times": ["r²SCAN+rVV10 relaxation, perturbation theory with a field and Allen–Feldman sums in our DFT code (100 atoms): 537 s on 16 vCPUs (AMD EPYC)."]}